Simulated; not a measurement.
{"formula": "Ta4NiB", "space_group": "P4/mcc", "property": "orbital make-up of the electronic states", "method": {"name": "r²SCAN, with Löwdin's projections of the states", "program": "our DFT code", "known_error": "In our tests on 61 crystals, our DFT code and VASP agreed within 0.05 eV on a centre and 1 point on a share nine times in ten, but another choice of orbitals often changes a share by 10 to 60% of itself, and typically moves a centre by 0.1 eV, or by 0.3 for an early metal's d and 0.7 for a metal's p."}, "notes": ["Our DFT code projects the states on free atoms' orbitals, made orthogonal by Löwdin's method, and our own script averages over energy, so counts and shares are approximate.", "A shell's centre is the mean energy of the middle 80% of its filled states, over all its element's atoms, and its marks are the means around their 10% and 90% points. Its count includes its share of the bonds, so a formally empty shell has one too.", "Energies are from the Fermi level, and states are counted down to −12 eV, or −17 for Ta 5d and B 2p. A shell may have gaps between its marks, so its centre is a mean and needn't be a level. Weight in a distant band can pull a mark far out, and the centre too.", "Densities of states are of both spins, and are converged to about 5%, except beside narrow peaks and in dips. Those at the Fermi level are averaged over about 0.1 eV, so beside a steep edge they take in its tail.", "The rest of the states lies in shells that aren't named, such as most elements' outer s, or in no orbital, as between the atoms. Most metals' empty p shells aren't projected on, so their neighbours' counts and shares take in part of that weight.", "These states are calculated without spin–orbit coupling, which would split Ta 5d."], "structure": {"cell": {"a": 5.976, "c": 4.868}, "sites": [["Ta", "8m", 0.174, 0.3503, 0], ["Ni", "2a", 0, 0, 0.25], ["B", "2c", 0.5, 0.5, 0.25]], "relaxed_in": "r²SCAN", "starting_structure": "a calculated one, made by putting other elements into a structure from the Materials Project or the Crystallography Open Database and relaxing it with the learned potential PET-OMat"}, "values": {"filled_shells": {"Ta 5d": {"electrons_per_atom": 4.0, "centre_eV": -2.35, "lower_mark_eV": -5.1, "upper_mark_eV": -0.5}, "Ni 3d": {"electrons_per_atom": 8.7, "centre_eV": -2.61, "lower_mark_eV": -3.9, "upper_mark_eV": -1.2}, "B 2p": {"electrons_per_atom": 2.6, "centre_eV": -3.41, "lower_mark_eV": -6.7, "upper_mark_eV": -1.1}}, "states_at_the_fermi_level_per_eV_per_atom": 0.45, "mean_states_per_eV_per_atom_in_ranges_from_the_fermi_level": {"−1.5 to 0 eV": 0.9, "−0.3 to 0 eV": 0.64, "0 to 0.3 eV": 0.48, "0 to 1.5 eV": 0.56}, "shares_at_the_fermi_level_percent": {"Ta 5d": 73, "Ni 3d": 14, "B 2p": 3, "the rest": 10}, "states_at_the_fermi_level_per_eV_per_atom_of_its_element": {"Ta 5d": 0.49, "Ni 3d": 0.38, "B 2p": 0.077}}, "ground_state": {"method": "r²SCAN", "program": "our DFT code", "energy_above_hull_meV_per_atom": 31, "magnetic_order": "none"}, "notes_on_the_results": {"notes": ["Within 1.5 eV of the Fermi level the density of states, per eV and atom and averaged over about 0.1 eV, is highest (1.42) at −1.30 eV. It stays above half of that from −1.83 to −0.18 eV, which reaches beyond those 1.5 eV. Within 1.5 eV of the Fermi level it is lowest (0.32) at the upper end of that range."]}, "run_times": {"this_property": ["Our DFT code, r²SCAN single point with density of states (12 atoms, 252 k-points, 1,694-point k-mesh for the density of states): 17 s on 16 vCPUs (AMD EPYC)."]}}